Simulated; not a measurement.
{"formula": "Rb2MnFeH6", "space_group": "P-3m1", "property": "electric field gradients and quadrupole couplings", "method": {"name": "r²SCAN", "program": "dft", "known_error": "In our tests on 74 crystals, none a known magnet or with a U, 83 quadrupole couplings lay typically 10% from the measured ones, but small ones can be far off, and in four salts with nearly degenerate d orbitals Fe's Mössbauer splittings were mostly 1.6 to 3 times too large."}, "notes": ["The gradients are for atoms at rest. Vzz is the tensor's principal value of largest size. A coupling is the size of eQVzz/h, for the isotope's tabulated quadrupole moment Q (Stone, IAEA, INDC(NDS)-0833, 2021).", "The gradients are those of the magnetic state, whose order, uneven filling of the orbitals or slight distortion can give a site a gradient or an asymmetry that the structure's symmetry forbids. Where it makes a site's atoms differ, the largest is given. An NQR line leaves out the hyperfine field of that order, which would split it.", "Our tests had no ²H.", "The remaining notes are on the crystal's structure and ground state.", "r²SCAN can choose the wrong magnetic order, or give one to a crystal that really has none."], "caution": "The crystal's structure or ground state is in some doubt; see the notes after the results.", "structure": {"cell": {"a": 5.996, "c": 4.776}, "sites": [["Rb", "2d", "1/3", "2/3", 0.2756], ["Mn", "1a", 0, 0, 0], ["Fe", "1b", 0, 0, 0.5], ["H", "6i", 0.1277, 0.8723, 0.7006]], "relaxed_in": "r²SCAN", "starting_structure": "a guess, made by putting other elements into another crystal's structure, and relaxing or resizing it with learned potentials"}, "values": {"sites": {"Rb": {"Vzz_1e21_V_per_m2": 5.23, "asymmetry": 0.0, "isotope": "87Rb", "quadrupole_coupling_size_MHz": 16.9, "highest_NQR_line_MHz": 8.44}, "Mn": {"Vzz_1e21_V_per_m2": -13.5, "asymmetry": 0.0, "Vzz_axis": "along c", "isotope": "55Mn", "quadrupole_coupling_size_MHz": 107, "highest_NQR_line_MHz": 32.2}, "Fe": {"Vzz_1e21_V_per_m2": 1.05, "asymmetry": 0.0}, "H": {"Vzz_1e21_V_per_m2": 0.71, "asymmetry": 0.58, "isotope": "2H", "quadrupole_coupling_size_MHz": 0.049, "highest_NQR_line_MHz": 0.044}}}, "ground_state": {"method": "r²SCAN", "program": "dft", "energy_above_hull_meV_per_atom": 0, "magnetic_order": "ferromagnetic", "kind_of_order_is_decided_in_this_method": false}, "notes_on_the_results": {"notes": ["By Löwdin's projections, Mn's d orbitals hold 5.42 electrons, and dxy + dx²−y² − (dxz + dyz)/2 − dz² is −0.16, with z along the axis of Vzz. These counts move charge from anions to cations, so they compare only between sites with like neighbours, and to about 0.03 electron. A positive imbalance makes Vzz more positive, but uneven p orbitals, which aren't counted, often outweigh it.", "The remaining notes are on the crystal's structure and ground state.", "The magnetic order is undecided, since the lowest states are too close to rank with confidence.", "Without a U, the gap in r²SCAN of a compound with moments on an open d shell can be several times too narrow."]}, "run_times": {"this_property": ["r²SCAN single point with electric field gradients (10 atoms, 384 k-points, spin-polarised): 25 s on 4 vCPUs (Intel Xeon).", "r²SCAN single point (10 atoms, 384 k-points, spin-polarised): 55 s on 4 vCPUs (Intel Xeon).", "Together these used 5.3 vCPU-minutes."]}}